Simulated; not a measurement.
{"formula": "MgSiO3", "space_group": "Cmcm", "property": "lattice thermal conductivity", "of": {"temperature_K": 300}, "method": {"name": "the phonons' Boltzmann equation with three-phonon, four-phonon and isotope scattering, and wave-like tunnelling between branches, on forces from r²SCAN", "program": "The DFT code, phono3py 4.13 and FourPhonon 1.3, with our own scripts for the force constants", "known_error": "In our test of r²SCAN near 300 K on 44 crystals that are bonded in three dimensions, it lay typically 13% above single crystals' measured values and 50% above polycrystals', and one in ten was off by a factor of 2."}, "notes": ["The conductivity is a mean over directions, for the perfect lattice as it is at 0 K, whether or not that survives to this temperature.", "The force constants were fitted to the forces in 128 randomly displaced supercells, with Born charges found by perturbation theory with r²SCAN.", "The strongest bonds set the cubic forces' share, which says little of a loosely held atom.", "The carriers' medians are weighted by the heat that each mode carries, and that of the free path needn't be the product of the other two. These medians follow whichever modes still carry the heat, so more scattering can raise them.", "The carriers' speed along a direction is only its part that way, and the figures that name no direction are of the mean.", "Branches are counted from the lowest at each wavevector.", "The phonons' mesh has 1,050 wavevectors, and a listed mode's share of the heat is that of all its equivalent wavevectors together. The modes nearest Γ also stand for the longer waves that the mesh misses, so their shares, and those of the lowest frequencies, depend on the mesh.", "Tunnelling between branches is in the conductivity, and is left out of the shares of the heat and of the medians.", "The crystal is taken as perfectly ordered, and any mixing of its elements on one kind of site, as in a solid solution, would usually lower the conductivity, and greatly if their masses differ widely.", "An element's sites are numbered in the order in which the structure lists them.", "Wavevectors q are in the reciprocal axes of the conventional cell. After ≡ comes the shortest equivalent one.", "The remaining notes are on the crystal's structure and ground state.", "The gap in r²SCAN is typically 20 to 30% too narrow, by our tests."], "values": {"conductivity_W_per_m_K": 17, "conductivity_by_axis_W_per_m_K": {"a": 25, "b": 9.5, "c": 16}, "isotopically_pure_conductivity_W_per_m_K": 17, "conductivity_in_100_nm_grains_W_per_m_K": 13, "conductivity_by_axis_within_one_100_nm_grain_W_per_m_K": {"a": 20, "b": 5.7, "c": 12}, "frequency_below_which_heat_is_carried_in_100_nm_grains_cm-1": {"50%": 251, "90%": 533}, "percent_of_heat_by_the_lowest_three_branches_in_100_nm_grains": 41, "lattice_thermal_diffusivity_mm2_per_s": 5.0, "isochoric_heat_capacity_MJ_per_m3_K": 3.28, "heat_carriers": {"median_free_path_nm": 11, "median_speed_km_per_s": 5.4, "median_lifetime_ps": 2.1, "percent_of_heat_capacity_that_carries_half_the_heat": 2.9}, "heat_carriers_along_the_best_direction": {"median_speed_km_per_s": 4.7, "median_lifetime_ps": 1.7, "percent_of_heat_capacity_that_carries_half_the_heat": 3.0}, "heat_carriers_along_the_worst_direction": {"median_speed_km_per_s": 4.9, "median_lifetime_ps": 8.6, "percent_of_heat_capacity_that_carries_half_the_heat": 0.14}, "frequency_below_which_heat_is_carried_cm-1": {"50%": 194, "90%": 500}, "percent_of_heat_by_frequency_cm-1": {"0 to 100": 23, "100 to 200": 28, "200 to 300": 16, "300 to 400": 14, "400 to 500": 8, "500 to 600": 6, "over 600": 4}, "percent_of_heat_by_branch": {"1": 11, "2": 20, "3": 23, "4": 5, "5": 5, "6": 4, "7 to 30": 32}, "modes_that_carry_the_most_heat": [{"branch": 3, "at": "q = (0, 1/5, 0)", "equivalent_wavevectors": 2, "frequency_cm-1": 76, "speed_km_per_s": 10, "lifetime_ps": 35, "percent_of_heat": 3.9}, {"branch": 3, "at": "q = (1/15, 0, 0)", "equivalent_wavevectors": 2, "frequency_cm-1": 101, "speed_km_per_s": 12, "lifetime_ps": 14, "percent_of_heat": 2.5}, {"branch": 3, "at": "q = (1/15, 0, 1/7)", "equivalent_wavevectors": 4, "frequency_cm-1": 116, "speed_km_per_s": 11, "lifetime_ps": 10, "percent_of_heat": 2.3}, {"branch": 2, "at": "q = (1/15, 1/5, 0)", "equivalent_wavevectors": 4, "frequency_cm-1": 79, "speed_km_per_s": 8.0, "lifetime_ps": 18, "percent_of_heat": 2.3}, {"branch": 2, "at": "q = (0, 1/5, 1/7)", "equivalent_wavevectors": 4, "frequency_cm-1": 67, "speed_km_per_s": 6.3, "lifetime_ps": 27, "percent_of_heat": 2.0}, {"branch": 3, "at": "q = (0, 0, 1/7)", "equivalent_wavevectors": 2, "frequency_cm-1": 78, "speed_km_per_s": 11, "lifetime_ps": 16, "percent_of_heat": 1.9}, {"branch": 3, "at": "q = (1/15, 1/5, 1/7)", "equivalent_wavevectors": 8, "frequency_cm-1": 123, "speed_km_per_s": 9.8, "lifetime_ps": 5.2, "percent_of_heat": 1.7}, {"branch": 3, "at": "q = (1/15, 1/5, 0)", "equivalent_wavevectors": 4, "frequency_cm-1": 108, "speed_km_per_s": 11, "lifetime_ps": 6.2, "percent_of_heat": 1.4}], "heat_capacity_weighted_anharmonic_linewidth_percent_of_frequency": 1.7, "cubic_forces_at_classical_thermal_displacements_percent_of_harmonic": 10, "four_phonon_percent_of_heat_carrying_phonons_scattering": 11, "tunnelling_percent_of_conductivity": 4}, "measured": ["Measured on MgSiO3 (enstatite, Pbca): thermal conductivity 4.47 W/(m K) (293 K).", "Measured on MgSiO3 (enstatite, Pbca): thermal conductivity 4.34 W/(m K) (293 K).", "Measured on MgSiO3 (enstatite, Pbca): thermal conductivity 4.5 W/(m K) (298 K, average of literature measurements, mostly 20-35 C)."], "structure": {"cell": {"a": 2.685, "b": 9.093, "c": 6.656}, "sites": [["Mg", "4c", 0, 0.2601, 0.25], ["Si", "4a", 0, 0, 0], ["O", "4c", 0, 0.9272, 0.25], ["O", "8f", 0, 0.3739, 0.5557]], "relaxed_in": "r²SCAN", "starting_structure": "a calculated one from the Materials Project"}, "ground_state": {"method": "r²SCAN", "program": "dft", "energy_above_hull_meV_per_atom": 246, "magnetic_order": "none"}, "notes_on_the_results": {"notes": ["The conductivity would be 14% higher without four-phonon scattering, and unchanged in the relaxation-time approximation.", "Our own correction for the longest sound waves, which phono3py's mesh samples poorly, gives 10% of the conductivity.", "The grains' walls are taken to scatter every phonon. The conductivity in grains includes 0.71 W/(m K) of tunnelling, which was calculated again with the walls' scattering added to the modes' widths. The values by axis within one grain include tunnelling.", "Tunnelling isn't calculated again for the mean values without four-phonon scattering and with one isotope of each element, but is held at 0.70 W/(m K).", "By the fitted force constants, the lowest optical mode at Γ is 208 cm⁻¹, moving the atoms mostly along c, with 75% of its kinetic energy on Mg and 20% on O (14% on O2); and the lowest mode of the waves that double the cell, at the zone-boundary point q = (1, 0, 0) ≡ (0, 1, 0), is 110 cm⁻¹, moving the atoms mostly along c, with 65% of its kinetic energy on O (46% on O2 and 19% on O1) and 34% on Si. A mode can be low because its atoms are heavy, so these shares needn't show which atom is held most loosely.", "A separate calculation of its harmonic spectrum, by frozen waves, found no imaginary mode at its own wavevectors.", "The remaining notes are on the crystal's structure and ground state.", "The crystal lies 246 meV per atom above another structure of this formula, a measured one (COD 1548551) in space group P2_1/c."]}, "run_times": {"this_property": ["Drawing of randomly displaced supercells: 2 s on 4 vCPUs (AMD EPYC).", "r²SCAN single point, 123 runs: from 4 s (30 atoms, 2×2×2 k-mesh) to 28 s (50 atoms, 10 k-points) on 4 vCPUs, summing to 26 min.", "r²SCAN single point, 4 runs (50 atoms): from 2 s (2×2×2 k-mesh) to 2 s (12 k-points) on one H100 GPU, summing to 9 s.", "r²SCAN single point, 5 runs: from 3 s (30 atoms, 15 k-points) to 8 s (50 atoms, 12 k-points) on 16 vCPUs (AMD EPYC), summing to 25 s.", "r²SCAN DFPT permittivity and Born charges with their ground state (10 atoms, 120 k-points, further k-points of its own for the field's response): 8 s on 4 vCPUs (AMD EPYC 9R45).", "phono3py and FourPhonon, phonon Boltzmann transport with three-phonon scattering and randomly sampled four-phonon processes, after a fit of force constants to given forces (10 atoms, 1,050 three-phonon q-points): 3.3 min on 16 vCPUs (Intel Xeon).", "Together these used 2.8 vCPU-hours and 9 s of an H100."]}}